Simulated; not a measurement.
{"step": "ZrCl4* + Al* → ZrCl3* + AlCl*", "face": "D0₂₃-ZrAl₃(110)", "about": "Part of a network of reactions for the thermal atomic layer deposition of ZrAl3 on itself. The slab was cut from the crystal at rev-vdW-DF2's lattice (a = 4.007, c = 17.296 Å), and is 8.6 Å thick, with its lowest 57% of atoms held and Al outermost. In rev-vdW-DF2 it had the lowest surface energy of 26 endings of 5 low-index faces that aren't polar, each in its smallest cell, at chemical potentials midway between those of the film's equilibria with its two neighbouring solids. In rev-vdW-DF2's tests of this slab with Cl, CO and an adatom, a finer k-mesh than the energies' moved an energy of adsorption by up to 0.03 eV (1.9%), a wider cell (where the site was the same) by 0.01 eV (0.7%), and more held layers by 0.05 eV (3.6%), where the percentages are of those energies' mean size. The film is taken to be this form of the crystal, though it may grow in another, or be amorphous.", "method": "Plane-wave PAW DFT in our DFT code. rev-vdW-DF2 made the structures and vibrations, from starts that learned potentials proposed, and r²SCAN+rVV10, optB88-vdW and RPBE are single points on those structures. optB88-vdW is close kin to rev-vdW-DF2, so their agreement shows little, and RPBE has no dispersion, so it binds large fragments too weakly. A star marks what is adsorbed. Each fragment is alone in its cell on a clean face, where a film that grows is crowded and rough. Energies are electronic, with no zero-point energy unless they say so. The slab is Al66Zr18, with its lowest 48 atoms held, in a cell of 1.47 nm² by 25 Å, with a dipole correction. Its k-mesh is 2×2 shifted for structures and 3×3 shifted for energies, which are extrapolated from a Gaussian smearing of 0.2 eV. Each energy had a search for lower electronic states. rev-vdW-DF2's also tested for a magnet, and the other methods have spin only where it found one. Wavenumbers are with the slab held still, so by the reduced mass the stretch of a bond to one of its atoms is too low, by up to about half where that atom is much the lighter. Reactants and products are each at their lowest found, and apart, from runs that aren't among those timed here. For a metal complex that any cycle doses, a whole silane, H2, O2, O3 and N2O, that is only among the forms in which it lands from the gas. Atoms count as bonded within 1.22 times the sum of their covalent radii plus 0.1 Å, and hollows of different stacking aren't told apart.", "search": "The learned potential PET-MAD began 18 scans and 40 guesses with the bonds half made, and refined the lowest. Another learned potential climbed from 32 copies of the lowest tops. DFT tried 4 of the lowest paths, and a lower one may exist. Moves between sites and conformers are taken to be faster than the step. One calculator jumped between all these structures, which is the likely cause of any warning on its trajectory's energy.", "known_errors": ["Against 15 barriers of small molecules on Ru, Rh, Ir and NiAl, derived from measurements (three are those of functionals that match molecular beams, one of them RPBE), the mean absolute error was 0.41 eV (46% of the mean size) in rev-vdW-DF2, 0.50 (55%) in r²SCAN+rVV10, 0.35 (39%) in optB88-vdW and 0.16 (18%) in RPBE. On average rev-vdW-DF2 put the 7 from the gas 0.56 eV (77%) too low, the 5 splittings on the surface 0.29 eV (31%) too low and the 3 recombinations 0.28 eV (22%) too high. In rev-vdW-DF2, 29 differences between them of over 0.2 eV (0.87 on average) were 58% off, and 86% had the right sign. So rev-vdW-DF2 missed our pass mark (0.2 eV and 25%, with differences under 50% off and 85% right in sign). RPBE met it. Trends between faces are barely tested. No measured case had a halogen, a precursor or a large ligand, or was on Mo or a silicide.", "In all 26 whole reactions that were checked against tabulated enthalpies (of metal halides, carbonyls and RuO₄), all four methods put the way from the gaseous precursor to the film too far uphill, by a mean 1.6 to 1.9 eV a molecule (47% to 57% of the mean size). Their spread doesn't show this error, and how it's shared among the steps is unknown.", "A random 162 steps were searched again on PET-MAD alone, about three times as hard and from another seed. In rev-vdW-DF2 its top was over 0.1 eV lower (about 14% of a typical barrier) in 24, and that much higher in 11. Only 10 of the lower ones were converged saddles that lead to the products, and those were at most 0.5 eV lower.", "As a test of the program alone, VASP made r²SCAN+rVV10 single points on the same structures for 1099 steps of smaller fragments without spin. Its barriers differed from our DFT code's by a mean 0.004 eV (0.6% of their mean size), and by at most 0.03."], "outcome": "The top is a saddle that was converged on DFT's forces, with a negative curvature along its mode. DFT relaxations from its two sides gave the structures before and after it. Those could stop at 0.05 eV/Å, so either may be a shelf and no true minimum. It's the highest point of a path of several stages, not all of which DFT followed.", "top_above_the_reactants_eV": {"rev-vdW-DF2": 1.06, "r²SCAN+rVV10": 1.14, "optB88-vdW": 1.05, "RPBE": 0.99, "range": "0.15 eV, 14% of their mean size (0.09 eV without RPBE)"}, "reaction_energy_eV": {"rev-vdW-DF2": 0.82, "r²SCAN+rVV10": 0.84, "optB88-vdW": 0.82, "RPBE": 0.59, "range": "0.25 eV, 33% of their mean size (0.02 eV without RPBE)", "signs": "agree"}, "rates": {"about": "By transition-state theory, at kT/h over the highest in free energy of the top and the two sides, with no tunnelling, diffusion or count of equivalent paths. Where two fragments meet, a constant is per site, and is to be multiplied by both coverages. The adsorbate's atoms vibrate harmonically on a rigid slab, with imaginary modes and those under 50 cm⁻¹ raised to that, which understates the entropy of what is loosely bound.", "°C": [200, 300, 400], "forward": {"rev-vdW-DF2_zero_point_change_to_the_top_eV": 0.0, "rev-vdW-DF2_prefactor_over_the_top_at_300_°C_per_s": "4.1e+12", "log10_rate_constant_per_s": {"rev-vdW-DF2": [1.3, 3.3, 4.7], "r²SCAN+rVV10": [0.4, 2.6, 4.1], "optB88-vdW": [1.4, 3.4, 4.8], "RPBE": [2.1, 3.9, 5.2], "range": [1.7, 1.3, 1.1], "range_without_RPBE": [1.0, 0.8, 0.7]}}, "backward": {"rev-vdW-DF2_zero_point_change_to_the_top_eV": 0.0, "rev-vdW-DF2_prefactor_over_the_top_at_300_°C_per_s": "3.4e+11", "log10_rate_constant_per_s": {"rev-vdW-DF2": [8.9, 9.4, 9.7], "r²SCAN+rVV10": [8.3, 8.8, 9.2], "optB88-vdW": [9.0, 9.4, 9.8], "RPBE": [7.3, 8.0, 8.5], "range": [1.7, 1.4, 1.3], "range_without_RPBE": [0.7, 0.6, 0.6]}}}, "in_rev-vdW-DF2": {"apart": {"ZrCl4*": "Zr to 4 Al and 1 Zr; Cl to 1 Al (×4)", "Al*": "Al to 5 Al", "AlCl*": "Al to 5 Al", "ZrCl3*": "Zr to 4 Al and 1 Zr; Cl to 1 Al (×3)"}, "along_the_path": {"before": {"eV_against_the_top_on_the_structures_mesh": -0.21, "parting_Zr1–Cl5_Å": 2.56, "forming_Cl5–Al6_Å": 2.36, "bonded": "Zr to 5 Al; Cl to 1 Al (×3); Al to 2 Al and 1 Zr"}, "top": {"eV_against_the_top_on_the_structures_mesh": 0.0, "parting_Zr1–Cl5_Å": 3.28, "forming_Cl5–Al6_Å": 2.17, "bonded": "Zr to 5 Al; Cl to 1 Al (×3); Al to 2 Al and 1 Zr"}, "after": {"eV_against_the_top_on_the_structures_mesh": -0.66, "parting_Zr1–Cl5_Å": 4.75, "forming_Cl5–Al6_Å": 2.24, "bonded": "Zr to 5 Al; Cl to 1 Al (×3); Al to 3 Al and 1 Zr"}}, "at_the_top": {"bonds_to_the_slab_Å": {"Zr1–Al(s)": [2.77, 2.9, 2.92, 3.02, 3.15], "Cl2–Al(s)": [2.3], "Cl3–Al(s)": [2.38], "Cl4–Al(s)": [2.37], "Al6–Al(s)": [2.65, 2.74], "Al6–Zr(s)": [2.76]}, "own_bonds_Å": {"Zr1–Cl2": 2.64, "Zr1–Cl3": 2.56, "Zr1–Cl4": 2.64, "Zr1–Al6": 2.95, "Cl5–Al6": 2.17}, "bader_charge_e": -1.36, "bader_charges_e": {"Zr1": 1.35, "Cl2": -0.79, "Cl3": -0.77, "Cl4": -0.78, "Cl5": -0.8, "Al6": 0.43}, "work_function_eV": {"clean": 4.21, "with_it": 4.77}, "d_band_centre_of_the_bonded_atoms_when_clean_eV": 1.24, "largest_move_of_a_slab_atom_Å": 0.26, "wavenumbers_cm-1": "81i 51 66 71 90 99 109 122 145 150 164 178 183 198 233 262 274 475", "structure_Å": "Zr1 0.00 0.00 1.38; Cl2 -2.41 0.49 2.36; Cl3 2.40 -0.32 2.20; Cl4 0.17 2.41 2.44; Cl5 -1.03 -2.41 3.35; Al6 -1.56 -2.50 1.25; Al(s) 0.10 0.10 -1.38; Al(s) -2.52 0.55 0.06; Al(s) -0.35 2.62 0.14; Al(s) 0.76 -2.46 -0.20; Al(s) 2.71 -0.45 -0.17; Zr(s) -1.94 -1.91 -1.42; Al(s) -1.33 -4.69 -0.23"}}, "run_times": ["a search for a fragment's poses with the learned potential PET-MAD (89 atoms): 1,298 s on 16 vCPUs (Intel Xeon).", "a search for a step's saddles with the learned potential PET-MAD (90 atoms): 1,390 s on 16 vCPUs (Intel Xeon).", "rev-vdW-DF2 search for a saddle and its ends in our DFT code, with the learned potential PET-MAD choosing the steps, 2 runs (90 atoms): 684 to 3,020 s each on 16 vCPUs (AMD EPYC, Intel Xeon).", "rev-vdW-DF2 relaxation of a slab in our DFT code (84 atoms): 34 s on 16 vCPUs (Intel Xeon).", "rev-vdW-DF2 single point on a slab in our DFT code, with a search for lower electronic states, 3 runs (84 to 90 atoms): 63 to 418 s each on 16 vCPUs (AMD EPYC, Intel Xeon).", "r²SCAN+rVV10 single point on a slab in our DFT code, with a search for lower electronic states, 2 runs (84 to 90 atoms): 99 to 158 s each on 16 vCPUs (AMD EPYC, Intel Xeon).", "optB88-vdW single point on a slab in our DFT code, with a search for lower electronic states, 2 runs (84 to 90 atoms): 34 to 56 s each on 16 vCPUs (AMD EPYC).", "RPBE single point on a slab in our DFT code, with a search for lower electronic states, 2 runs (84 to 90 atoms): 31 to 45 s each on 16 vCPUs (AMD EPYC).", "searches for saddles and their ends with a learned potential, and not DFT (90 atoms): 22 s on one shared H100.", "rev-vdW-DF2 force constants of an adsorbate by finite differences in our DFT code (90 atoms): 773 s on 16 vCPUs (Intel Xeon)."]}